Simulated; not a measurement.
{"formula": "Ba4Nb3O10", "space_group": "I4/mmm", "property": "phonon-limited electrical resistivity", "method": {"name": "Harmonic phonons and their coupling to the electrons by linear response in r²SCAN, without spin–orbit coupling, and then the Boltzmann equation, whose result our own script scales to the converged plasma energy", "program": "dft", "known_error": "In our tests it gave 0.35 to 1.6 times the measured resistivities of 37 compounds, and typically 0.85 times."}, "notes": ["The mesh of phonons stands for a supercell 12 Å wide. The electrons' smearing of 0.4 eV, with which the phonons were calculated, can hide a weak charge-density wave. For the sums over the Fermi surface, the phonons and their coupling were interpolated onto a much denser mesh.", "The resistivity that is given without an axis is the inverse of the conductivity's mean over directions, the mean free path is a mean too, and the plasma energy a root mean square.", "In our tests on 20 superconductors, λ in r²SCAN was typically 1.5 times the value inferred from experiment."], "caution": "Some of these results are doubtful; see the notes after them.", "values": {"resistivity_300K_microohm_cm": 20, "resistivity_by_axis_300K_microohm_cm": {"a": 14, "c": 110}, "resistivity_rise_300K_percent_per_K": 0.48, "resistivity_77K_microohm_cm": 1.4, "resistivity_of_8nm_wire_along_best_of_three_axes_300K_microohm_cm": 23, "current_weighted_mean_free_path_300K_nm": 11, "drude_lifetime_300K_fs": 20, "electronic_thermal_conductivity_by_wiedemann_franz_300K_W_per_m_K": 36, "plasma_energy_eV": 3.5, "plasma_energy_by_axis_eV": {"a": 4.1, "c": 1.5}, "root_mean_square_fermi_speed_1e6_m_per_s": 0.52, "states_of_both_spins_at_fermi_level_per_eV_per_atom": 0.25, "electron_phonon_coupling_lambda": 0.23, "transport_electron_phonon_coupling": 0.27, "phonon_energy_below_which_half_of_the_transport_coupling_lies_meV": 43, "phonon_energy_below_which_half_of_the_resistivity_at_77K_lies_meV": 13}, "structure": {"cell": {"a": 4.107, "c": 29.717}, "sites": [["Ba", "4e", 0, 0, 0.2972], ["Ba", "4e", 0, 0, 0.432], ["Nb", "2a", 0, 0, 0], ["Nb", "4e", 0, 0, 0.1379], ["O", "4c", 0, 0.5, 0], ["O", "4e", 0, 0, 0.0696], ["O", "4e", 0, 0, 0.2067], ["O", "8g", 0, 0.5, 0.138]], "relaxed_in": "r²SCAN", "starting_structure": "a calculated one from the Alexandria database"}, "ground_state": {"method": "r²SCAN", "program": "dft", "energy_above_hull_meV_per_atom": 0, "magnetic_order": "none"}, "notes_on_the_results": {"notes": ["In μΩ cm, the resistivity is 1207 times the transport coupling, λ_tr, over the square of the plasma energy in eV, times 0.79 for how fully 300 K excites the phonons, and times 0.94 for the rest: the current favours the states that scatter least, and the bands change within kT of the Fermi level. The rise with temperature and the value at 77 K are by Ziman's formula, which at 77 K lay 10 to 80% above the full Boltzmann equation in our tests.", "The wire is a square one along a, the best of three directions at right angles, whose walls scatter every electron diffusely. Wires in other directions may differ: in our two tests on cubic metals, they gave up to 7% more in NiAl, and about twice as much in ReO₃.", "The mean free path isn't scaled to the converged plasma energy, and its convergence with the mesh for the Fermi surface wasn't checked. With an eighth of the points on the mesh for the Fermi surface, the resistivity comes out 1% lower, and the wire's differs by 1%. The full mesh's density of states is within 3% of the converged one. The phonons' own mesh wasn't refined. The phonons were calculated directly at none of the wavevectors that would double the primitive cell, so an instability there could be missed."]}, "run_times": {"this_property": ["r²SCAN single point, 2 runs (17 atoms): 7 s (49 k-points) and 30 s (400 k-points) on 4 vCPUs.", "r²SCAN relaxation (17 atoms, 243 k-points, 5 steps): 29 s on 4 vCPUs (Intel Xeon Platinum 8488C).", "r²SCAN relaxation (17 atoms, 400 k-points, 5 steps): 4 s on one H100 GPU.", "r²SCAN DFPT electron–phonon coupling with its ground state, Boltzmann resistivity and Eliashberg equations (17 atoms, 243 k-points, 9-point q-mesh, 4,608-point fine k- and q-mesh): 1.8 h on 60 vCPUs (Intel Xeon).", "Together these used 110 vCPU-hours and 4 s of an H100."]}}